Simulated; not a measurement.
{"formula": "MnPtTeO6", "space_group": "P-31c", "property": "orbital make-up of the electronic states", "method": {"name": "r²SCAN+U (U = 1.7 eV on Mn), with Löwdin's projections of the states", "program": "our DFT code", "known_error": "In our tests on eleven compounds of Cr to Ni, VASP's U, which acts on other orbitals than our DFT code's, gave the d states 1 to 9 points more of the valence edge, in one made the lowest empty state another band's, and moved the d states' centre up by up to 0.4 eV and the anion's p down by up to 0.6 in the five where those were compared, while another choice of orbitals often changes a share by 10 to 60% of itself."}, "notes": ["Our DFT code projects the states on free atoms' orbitals, made orthogonal by Löwdin's method, and our own script averages over energy, so counts and shares are approximate.", "A shell's centre is the mean energy of the middle 80% of its filled states, over all its element's atoms, and its marks are the means around their 10% and 90% points. Its count includes its share of the bonds, so a formally empty shell has one too.", "What a shell has below the lowest energy that is counted, as in the 2s bands of N, O and F, is left out, so its count can be short.", "Energies are from the valence-band top, and states are counted down to −12 eV, or −17 for Te 5s. A shell may have gaps between its marks, so its centre is a mean and needn't be a level. Weight in a distant band can pull a mark far out, and the centre too.", "The U lowers the filled states of the shell that it acts on and raises the empty ones, so these figures depend on its size.", "The shares of the highest filled and the lowest empty state are means over any states that are degenerate with them. Those within 0.3 eV can differ, since a flatter band nearby can outweigh that state.", "The rest of the states lies in shells that aren't named, such as most elements' outer s, or in no orbital, as between the atoms. At the lowest empty state it is so large that the named shells are a poor description. Most metals' empty p shells aren't projected on, so their neighbours' counts and shares take in part of that weight.", "These states are calculated without spin–orbit coupling, which would split Pt 5d and Te 5p.", "The remaining notes are on the crystal's structure and ground state.", "In our tests on oxides of divalent Mn or Ni, the gap in r²SCAN with a U was mostly too narrow, by up to 1.8 eV.", "r²SCAN+U can choose the wrong magnetic order, or give one to a crystal that really has none."], "values": {"filled_shells": {"Mn 3d": {"electrons_per_atom": 5.1, "centre_eV": -2.12, "lower_mark_eV": -4.4, "upper_mark_eV": -0.3}, "Pt 5d": {"electrons_per_atom": 7.6, "centre_eV": -3.77, "lower_mark_eV": -7.1, "upper_mark_eV": -0.5}, "Te 5s": {"electrons_per_atom": 0.8, "centre_eV": -10.21, "lower_mark_eV": -10.7, "upper_mark_eV": -4.9}, "Te 5p": {"electrons_per_atom": 1.2, "centre_eV": -6.39, "lower_mark_eV": -7.4, "upper_mark_eV": -2.9}, "O 2p": {"electrons_per_atom": 5.0, "centre_eV": -3.73, "lower_mark_eV": -6.9, "upper_mark_eV": -1.0}}, "shares_within_0.3_eV_of_the_valence_band_top_percent": {"O 2p": 46, "Mn 3d": 30, "Pt 5d": 19, "Te 5p": 1, "the rest": 4}, "shares_within_0.3_eV_of_the_conduction_band_bottom_percent": {"Pt 5d": 40, "O 2p": 36, "Te 5s": 4, "Te 5p": 4, "Mn 3d": 2, "the rest": 13}, "shares_of_the_highest_filled_state_percent": {"O 2p": 50, "Pt 5d": 24, "Mn 3d": 21, "Te 5p": 1, "the rest": 3}, "shares_of_the_lowest_empty_state_percent": {"O 2p": 30, "Te 5s": 22, "Pt 5d": 3, "the rest": 45}}, "structure": {"cell": {"a": 5.168, "c": 9.218}, "sites": [["Mn", "2b", 0, 0, 0], ["Pt", "2c", "1/3", "2/3", 0.25], ["Te", "2d", "2/3", "1/3", 0.25], ["O", "12i", 0.0093, 0.3585, 0.6353]], "relaxed_in": "r²SCAN+U (U = 1.7 eV on Mn)", "starting_structure": "a calculated one from the Alexandria database"}, "ground_state": {"method": "r²SCAN+U", "program": "our DFT code", "energy_above_hull_meV_per_atom": 0, "magnetic_order": "antiferromagnetic"}, "run_times": {"this_property": ["Our DFT code, r²SCAN+U single point with density of states (18 atoms, 108 k-points, 1,014-point k-mesh for the density of states, spin-polarised): 44 s on 16 vCPUs (AMD EPYC)."]}}